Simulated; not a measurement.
{"formula": "K2Hg2IrO6", "space_group": "C2/m", "property": "relaxed structure and formation energy", "method": {"name": "r²SCAN", "program": "our DFT code", "known_error": "On oxides and halides in our tests, it missed measured formation enthalpies by 0.07 eV per atom and volumes by 1% on average. Its competing phases and elements may have used any of our builds. Put on one zero, their energies agreed within 0.13 meV per atom in nine of ten, but about one magnetic run in fifty ended in another state."}, "notes": ["A learned potential took the relaxation's first steps, and DFT finished it. No distortion of lower symmetry was looked for, except any that an order of spins or orbitals brings, so the crystal may be unstable against one.", "The values with spin–orbit coupling rest on a further run, with no atom moved and the spins started along c. All the others leave it out. In our tests on six compounds, our DFT code and VASP differed by 0.01 eV per atom on average in the coupling's effect on the formation energy.", "The hull is built from a list of measured and predicted phases of these elements, in the same method. Most of those were relaxed by a learned potential and then loosely by DFT, which in a few left the potential's cell as it was.", "In our tests the cohesive energies of 22 transition metals missed by 0.4 eV per atom on average, and a compound carries its elements' errors in proportion.", "A label such as O1 counts that element's sites, in the structure's order.", "The formation energy is relative to bcc K, solid Hg, fcc Ir and O₂ molecules.", "Our list of phases has no other structure of this formula, so none was compared.", "Its gap is called direct or indirect in the zone of the magnetic cell, which is twice as large as the crystal's primitive cell and folds its bands.", "With spin–orbit coupling a gap in r²SCAN is usually too narrow, so it needn't be nearer the real one than the gap without.", "The magnetic orders were compared without spin–orbit coupling, which is strong on Ir, and can change which is lowest.", "r²SCAN can choose the wrong magnetic order, or give one to a crystal that really has none."], "caution": "Some of these results are doubtful; see the notes after them.", "values": {"formation_energy_eV_per_atom": -0.93, "energy_above_hull_meV_per_atom": 36, "cohesive_energy_eV_per_atom": 3.37, "band_gap_eV": 0.88, "gap_is_direct": true, "least_direct_gap_eV": 0.88, "density_g_per_cm3": 6.07, "volume_Å3_per_atom": 19.1, "magnetic_order": "antiferromagnetic", "kind_of_order_is_decided_in_this_method": true, "net_moment_μB_per_formula_unit": 0.0, "formation_energy_with_spin_orbit_eV_per_atom": -0.941, "band_gap_with_spin_orbit_eV": 0.74, "dimensions_of_bonding": 3, "is_polar": false, "nearest_neighbours_Å": {"Ir–O": 1.86, "Hg–O": 2.01, "K–O": 2.69}, "neighbours": {"K": "6 O (2 at 2.69, 2 at 2.71 and 2 at 2.73 Å)", "Hg": "4 O (2 at 2.01 and 2 at 2.77 Å, the nearest two 175° apart) [HgO₄, with angles of 67, 110, 114 and 175°]", "Ir": "6 O (2 at 1.86 and 4 at 1.98 Å) [IrO₆ octahedron]", "O1": "1 Ir at 1.86 Å, 2 K at 2.69 Å and 2 Hg at 2.77 Å", "O2": "1 Ir at 1.98 Å, 1 Hg at 2.01 Å (Ir–O–Hg 111°) and 2 K at 2.71 and 2.73 Å"}, "shortest_distances_of_other_pairs_Å": {"Hg–Hg": 3.03, "Hg–Ir": 3.3, "K–K": 3.54, "K–Ir": 3.68, "K–Hg": 3.71}, "lowest_mixture_of_other_formulas": [{"formula": "K3IrO5", "space_group": "C2/m", "share_of_atoms": 0.409, "formation_energy_eV_per_atom": -1.322, "structure_is_from": "our own calculations"}, {"formula": "HgO", "space_group": "Pnma", "share_of_atoms": 0.364, "formation_energy_eV_per_atom": -0.403, "structure_is_from": "the Materials Project"}, {"formula": "KIrO3", "space_group": "Pn-3", "share_of_atoms": 0.227, "formation_energy_eV_per_atom": -1.227, "structure_is_from": "the Materials Project"}], "energy_above_that_mixture_meV_per_atom": 36}, "structure": {"cell": {"a": 6.453, "b": 11.115, "c": 5.862, "beta": 92.29}, "sites": [["K", "4g", 0, 0.3408, 0], ["Hg", "4h", 0, 0.1362, 0.5], ["Ir", "2a", 0, 0, 0], ["O", "4i", 0.2283, 0, 0.8148], ["O", "8j", 0.1287, 0.1286, 0.1931]], "relaxed_in": "r²SCAN", "before_relaxation": {"source": "a calculated one from the Alexandria database", "space_group": "C2/m", "cell": {"a": 6.559, "b": 11.388, "c": 5.994, "beta": 91.73}, "sites": [["K", "4g", 0, 0.3401, 0], ["Hg", "4h", 0, 0.1335, 0.5], ["Ir", "2a", 0, 0, 0], ["O", "4i", 0.2305, 0, 0.818], ["O", "8j", 0.1268, 0.1274, 0.1907]]}}, "notes_on_the_results": {"notes": ["Through its 4 O, Hg shares edges with 1 Hg and 2 Ir. Through its 6 O, Ir shares edges with 4 Hg. That count leaves out K.", "Without a U, the gap in r²SCAN of a compound with moments on an open d shell can be several times too narrow."]}, "run_times": {"relaxation_and_ground_state": ["The learned potential PET-MAD, first guess at the structure, which DFT may not use (11 atoms): 15 s on 4 vCPUs (AMD EPYC).", "Our DFT code, r²SCAN single point, 6 runs (11 atoms): from 12 s (96 k-points, light settings) to 25 s (96 k-points, spin-polarised, light settings) on 4 vCPUs (Intel Xeon), summing to 2.1 min.", "Our DFT code, r²SCAN single point, 8 runs (spin-polarised): from 9 s (22 atoms, 45 k-points, light settings) to 40 s (22 atoms, 96 k-points) on 16 vCPUs (Intel Xeon), summing to 2.5 min.", "Our DFT code, r²SCAN relaxation, 3 runs (spin-polarised): from 20 s (11 atoms, 90 k-points, 7 steps) to 35 s (11 atoms, 90 k-points, 12 steps) on 16 vCPUs (Intel Xeon), summing to 88 s.", "Our DFT code, r²SCAN single point with band energies, 3 runs (22 atoms, spin-polarised): from 31 s (32 k-points, bands at 11 k-points) to 82 s (96 k-points, bands at 105 k-points) on 16 vCPUs (Intel Xeon), summing to 2.5 min.", "Our DFT code, r²SCAN+SOC single point with band energies, 2 runs (22 atoms, 32 k-points): 32 s (with a search for the band edges over many further k-points) and 57 s (bands at 11 k-points) on 16 vCPUs.", "Together these used 2.3 vCPU-hours."]}}